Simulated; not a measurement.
{"formula": "YbOs2Si2", "space_group": "I4/mmm", "property": "magnetic moments under pressure", "method": {"name": "r²SCAN, from cells of slightly less and more volume with the shape and atoms relaxed, at 0 K", "program": "dft", "known_error": "In our tests of r²SCAN on three strongly magnetic metals, the net moment's fall with pressure was within 12% of the measured one in two of them, but three times too small in YFe₂, and in 29 crystals whose d ln m/d ln V was 1 or more, another meta-GGA found no magnetic order in half, and typically differed by a factor of two in the rest."}, "notes": ["The values leave out spin–orbit coupling.", "The remaining notes are on the crystal's structure and ground state.", "r²SCAN binds trivalent Yb too weakly, by about 0.6 eV for each Yb atom beyond its usual error, and divalent YbCl₂ by 0.4, in our tests against measurement. It also puts Yb's filled 4f levels too high, which narrows the gap of a compound of divalent Yb or closes it."], "caution": "The crystal's structure or ground state is in some doubt; see the notes after the results.", "values": {"log_moment_slope_with_log_volume": -0.43, "hydrostatic_bulk_modulus_GPa": 162}, "structure": {"cell": {"a": 4.154, "c": 9.635}, "sites": [["Yb", "2a", 0, 0, 0], ["Os", "4d", 0, 0.5, 0.25], ["Si", "4e", 0, 0, 0.3706]], "relaxed_in": "r²SCAN", "starting_structure": "a calculated one from the Materials Project"}, "ground_state": {"method": "r²SCAN", "program": "dft", "energy_above_hull_meV_per_atom": 0, "magnetic_order": "antiferromagnetic", "kind_of_order_is_decided_in_this_method": false}, "notes_on_the_results": {"notes": ["With 2% less and more volume (steps of 0.02 in ln V), and the shape and atoms relaxed, in the same magnetic order, the pressure changes by +3.43 and −3.06 GPa, which is a bulk modulus of 162 GPa. Each 1% of volume changes a by 0.31% and c by 0.37%.", "The integral of the spin density's size, which is 0.07 μB per atom, changes by +0.83% when squeezed and by −0.89% when stretched, so d ln m/d ln V is −0.43.", "The remaining notes are on the crystal's structure and ground state.", "The magnetic order is undecided, since the lowest states are too close to rank with confidence. DFT often gives a metal weak moments that the real one lacks, so this one's may not be real.", "Spin–orbit coupling takes the ground state's density of states at the Fermi level from 1.11 to 1.52 per eV per atom. So large a change may come from a sharp peak, and is then unreliable.", "Spin–orbit coupling takes the ground state's largest spin moment from 0.32 to 0.21 μB."]}, "run_times": {"this_property": ["r²SCAN relaxation in a fixed cell, 2 runs (10 atoms, 576 k-points, spin-polarised): 4.3 min (4 steps) and 4.6 min (3 steps) on 16 vCPUs (AMD EPYC).", "r²SCAN relaxation in a fixed cell, 7 runs (10 atoms, 576 k-points, spin-polarised): from 6.0 min (3 steps) to 9.8 min (4 steps) on 32 vCPUs (AMD EPYC), summing to 55 min.", "r²SCAN relaxation in a fixed cell, with its SCF unconverged, 7 runs (10 atoms, 576 k-points, spin-polarised): 2.5 to 3.5 min each on 16 vCPUs (AMD EPYC), summing to 20 min.", "Together these used 37 vCPU-hours."]}}